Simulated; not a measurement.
{"formula": "Ba4NiO6", "space_group": "R-3c", "property": "infrared spectrum", "method": {"name": "r²SCAN+U (U = 2.4 eV on Ni), from the harmonic vibrations at Γ and the Born charges", "program": "dft", "known_error": "In our tests of r²SCAN on 200 measured infrared and Raman lines of 41 crystals, half of the frequencies were within 1.6% and nine in ten within 7%, soft ones worst, but no intensity was compared with a measurement."}, "notes": ["By symmetry, the optical modes are 4A1g + 10Eg, seen in Raman spectra alone; 6A2u + 11Eu, seen in infrared spectra alone; and 5A1u + 6A2g, seen in neither.", "Only a few kinds of bond are examined in naming a mode's motion, so it may also stretch others.", "The lines are at their harmonic, transverse frequencies. Stability away from Γ wasn't calculated. Intensities are areas, averaged over directions and for a mole of the formula as it's written. A relative one has the largest as 100, and is null where symmetry forbids the line. Brackets give the direction of the field that is absorbed. Only the main shares of the kinetic energy are given.", "The remaining notes are on the crystal's structure and ground state.", "In a compound of low-spin Fe, Co or Ni without moments, the gap in r²SCAN+U can be too wide as well as too narrow."], "caution": "Some of these results are doubtful; see the notes after them.", "structure": {"cell": {"a": 10.082, "c": 12.657}, "sites": [["Ba", "6a", 0, 0, 0.25], ["Ba", "18e", 0.3706, 0, 0.25], ["Ni", "6b", 0, 0, 0], ["O", "36f", 0.0187, 0.1688, 0.4105]], "relaxed_in": "r²SCAN+U (U = 2.4 eV on Ni)", "starting_structure": "a guess, made by putting other elements into another crystal's structure, and relaxing or resizing it with learned potentials"}, "values": {"infrared_active_lines": 17, "strongest_line_cm-1": 157, "its_intensity_km_per_mol": 1931, "total_intensity_km_per_mol": 6771, "highest_polar_longitudinal_frequency_cm-1": 505, "lines": [{"frequency_cm-1": 52, "symmetry": "Eg", "relative_intensity": null, "raman_active": true, "kinetic_energy": "Ba 93%"}, {"frequency_cm-1": 80, "symmetry": "Eg", "relative_intensity": null, "raman_active": true, "kinetic_energy": "Ba 100%"}, {"frequency_cm-1": 80, "symmetry": "Eu (⊥ c)", "relative_intensity": 0, "raman_active": false, "kinetic_energy": "Ba 98%"}, {"frequency_cm-1": 82, "symmetry": "A2g", "relative_intensity": null, "raman_active": false, "kinetic_energy": "Ba 100%"}, {"frequency_cm-1": 82, "symmetry": "A1g", "relative_intensity": null, "raman_active": true, "kinetic_energy": "Ba 98%"}, {"frequency_cm-1": 93, "symmetry": "A2u (∥ c)", "relative_intensity": 1, "raman_active": false, "kinetic_energy": "Ba 98%"}, {"frequency_cm-1": 102, "symmetry": "Eu (⊥ c)", "relative_intensity": 5, "raman_active": false, "kinetic_energy": "Ba 84%"}, {"frequency_cm-1": 104, "symmetry": "A2u (∥ c)", "relative_intensity": 4, "raman_active": false, "kinetic_energy": "Ba 80%"}, {"frequency_cm-1": 118, "symmetry": "A2g", "relative_intensity": null, "raman_active": false, "kinetic_energy": "Ba 98%"}, {"frequency_cm-1": 121, "symmetry": "A1u", "relative_intensity": null, "raman_active": false, "kinetic_energy": "Ba 98%"}, {"frequency_cm-1": 121, "symmetry": "Eg", "relative_intensity": null, "raman_active": true, "kinetic_energy": "Ba 99%"}, {"frequency_cm-1": 124, "symmetry": "Eu (⊥ c)", "relative_intensity": 0, "raman_active": false, "kinetic_energy": "Ba 94%"}, {"frequency_cm-1": 143, "symmetry": "Eg", "relative_intensity": null, "raman_active": true, "kinetic_energy": "Ba 99%"}, {"frequency_cm-1": 157, "symmetry": "Eu (⊥ c)", "relative_intensity": 100, "raman_active": false, "kinetic_energy": "O 46%, Ba 32%, Ni 22%", "motion": "shifts NiO₆ groups"}, {"frequency_cm-1": 175, "symmetry": "A2g", "relative_intensity": null, "raman_active": false, "kinetic_energy": "Ba 97%"}, {"frequency_cm-1": 176, "symmetry": "Eu (⊥ c)", "relative_intensity": 3, "raman_active": false, "kinetic_energy": "O 53%, Ni 39%", "motion": "shifts NiO₆ groups"}, {"frequency_cm-1": 187, "symmetry": "A2u (∥ c)", "relative_intensity": 73, "raman_active": false, "kinetic_energy": "O 50%, Ba 37%"}, {"frequency_cm-1": 201, "symmetry": "A1u", "relative_intensity": null, "raman_active": false, "kinetic_energy": "O 53%, Ni 47%", "motion": "shifts NiO₆ groups"}, {"frequency_cm-1": 210, "symmetry": "A2g", "relative_intensity": null, "raman_active": false, "kinetic_energy": "O 99%", "motion": "turns NiO₆ groups"}, {"frequency_cm-1": 226, "symmetry": "A1g", "relative_intensity": null, "raman_active": true, "kinetic_energy": "O 98%", "motion": "turns NiO₆ groups"}, {"frequency_cm-1": 259, "symmetry": "Eg", "relative_intensity": null, "raman_active": true, "kinetic_energy": "O 96%", "motion": "turns NiO₆ groups"}, {"frequency_cm-1": 279, "symmetry": "Eg", "relative_intensity": null, "raman_active": true, "kinetic_energy": "O 97%", "motion": "turns NiO₆ groups"}, {"frequency_cm-1": 297, "symmetry": "A2u (∥ c)", "relative_intensity": 0, "raman_active": false, "kinetic_energy": "O 99%", "motion": "bends NiO₆ groups"}, {"frequency_cm-1": 312, "symmetry": "A1u", "relative_intensity": null, "raman_active": false, "kinetic_energy": "O 97%", "motion": "bends NiO₆ groups"}, {"frequency_cm-1": 318, "symmetry": "Eu (⊥ c)", "relative_intensity": 2, "raman_active": false, "kinetic_energy": "O 86%", "motion": "stretches Ni–O antisymmetrically"}, {"frequency_cm-1": 334, "symmetry": "Eu (⊥ c)", "relative_intensity": 19, "raman_active": false, "kinetic_energy": "O 72%, Ni 27%", "motion": "stretches Ni–O antisymmetrically"}, {"frequency_cm-1": 337, "symmetry": "A2u (∥ c)", "relative_intensity": 7, "raman_active": false, "kinetic_energy": "O 70%, Ni 24%", "motion": "stretches Ni–O antisymmetrically"}, {"frequency_cm-1": 339, "symmetry": "Eu (⊥ c)", "relative_intensity": 0, "raman_active": false, "kinetic_energy": "O 96%", "motion": "bends NiO₆ groups"}, {"frequency_cm-1": 352, "symmetry": "Eg", "relative_intensity": null, "raman_active": true, "kinetic_energy": "O 99%", "motion": "bends NiO₆ groups"}, {"frequency_cm-1": 354, "symmetry": "Eg", "relative_intensity": null, "raman_active": true, "kinetic_energy": "O 100%", "motion": "stretches Ni–O antisymmetrically"}, {"frequency_cm-1": 361, "symmetry": "Eu (⊥ c)", "relative_intensity": 0, "raman_active": false, "kinetic_energy": "O 95%", "motion": "bends NiO₆ groups"}, {"frequency_cm-1": 373, "symmetry": "Eg", "relative_intensity": null, "raman_active": true, "kinetic_energy": "O 99%", "motion": "stretches Ni–O antisymmetrically"}, {"frequency_cm-1": 382, "symmetry": "A2g", "relative_intensity": null, "raman_active": false, "kinetic_energy": "O 97%", "motion": "bends NiO₆ groups"}, {"frequency_cm-1": 384, "symmetry": "A1u", "relative_intensity": null, "raman_active": false, "kinetic_energy": "O 65%, Ni 35%", "motion": "stretches Ni–O antisymmetrically"}, {"frequency_cm-1": 414, "symmetry": "A2u (∥ c)", "relative_intensity": 49, "raman_active": false, "kinetic_energy": "O 57%, Ni 42%", "motion": "bends NiO₆ groups"}, {"frequency_cm-1": 419, "symmetry": "Eu (⊥ c)", "relative_intensity": 86, "raman_active": false, "kinetic_energy": "O 53%, Ni 46%", "motion": "bends NiO₆ groups"}, {"frequency_cm-1": 422, "symmetry": "Eg", "relative_intensity": null, "raman_active": true, "kinetic_energy": "O 99%", "motion": "bends NiO₆ groups"}, {"frequency_cm-1": 450, "symmetry": "A1g", "relative_intensity": null, "raman_active": true, "kinetic_energy": "O 100%"}, {"frequency_cm-1": 451, "symmetry": "A2g", "relative_intensity": null, "raman_active": false, "kinetic_energy": "O 99%", "motion": "stretches Ni–O symmetrically"}, {"frequency_cm-1": 464, "symmetry": "Eu (⊥ c)", "relative_intensity": 0, "raman_active": false, "kinetic_energy": "O 73%, Ni 27%", "motion": "bends NiO₆ groups"}, {"frequency_cm-1": 476, "symmetry": "A1g", "relative_intensity": null, "raman_active": true, "kinetic_energy": "O 100%"}, {"frequency_cm-1": 487, "symmetry": "A1u", "relative_intensity": null, "raman_active": false, "kinetic_energy": "O 83%, Ni 17%", "motion": "bends NiO₆ groups"}]}, "ground_state": {"method": "r²SCAN+U", "program": "dft", "energy_above_hull_meV_per_atom": 57, "magnetic_order": "none"}, "notes_on_the_results": {"notes": ["The second strongest line, at 419 cm⁻¹, is 86% as strong as the strongest, so a small error could make them change places.", "The Born charges, as means over directions and each element's atoms, are 2.82 for Ba, 2.07 for Ni and −2.23 for O. A line's dipole needn't follow from the mean Born charges, since their principal values run from 1.72 to 5.09 for Ba and from −3.01 to −1.73 for O."]}, "run_times": {"this_property": ["r²SCAN+U DFPT Γ-point phonons, permittivity and Born charges with their ground state (22 atoms, 54 k-points, further k-points of its own for the field's response): 1.7 min on 16 vCPUs (AMD EPYC)."]}}